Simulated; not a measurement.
{"material": "P6₃/mmc Zr₂InN(10-10) on Cmc2₁ MoP₂(010)", "family": "joints between two conductors", "design": {"substrate": "MoP2", "film": "Zr2InN", "fit": 1}, "method": "One abrupt interface between two stoichiometric slabs in vacuum, at 0 K, with the film strained to the substrate. Indices are on the axes of each space group's standard setting. Each crystal was relaxed beforehand in r²SCAN+rVV10 in VASP. The learned potential PET-MAD ranked its faces and endings, and with D3 chose the arrangement, and but for magnetic metals and some other magnets set the film's thinning and inner displacements and each slab's far face, which DFT holds as they are. r²SCAN+rVV10 in our DFT code (PAW, 480 eV, dipole correction) relaxed up to 6 Å on each side of the interface, and the same atoms of each slab alone, for up to three pairs of endings. The values are those of the pair with the highest work of separation less the cost of its two cuts, which is the potential's less what the bare slabs gain in DFT.", "check_against_measurements": {"summary": "The works were compared with published values for 30 pairs. The 6 pairs of solid elements, whose values rest on estimated surface energies, were 0.27 J/m² off (root mean square), but the 24 of a metal on a carbide, nitride or boride, mostly measured as liquid drops and then raised by 28% (the median by which the solid metals' calculated surface energies exceed their liquids' measured surface tensions), were 1.3 J/m² too high on average, and their differences hardly beat predicting none (1.15 against 1.26 J/m²). The work functions of 41 faces, nearly all of elements, were 0.31 eV off, and 0.11 eV too low on average. Works between other compounds, and the distance, are unchecked. About a fifth of the library was added after this comparison: most of its magnets, ordered alloys and semimetals, every crystal of over 24 atoms, and those with Pr, Nd or a noble gas.", "properties": {"work of separation": {"bar": "missed, with an error in a change of 1.18 J/m², against a bar of 0.45 and 1.44 for predicting no change", "least_change_taken_as_resolved": "1.45 J/m²"}, "contact potential": {"bar": "missed, with an error in a change of 0.41 eV, against a bar of 0.30 and 0.82 for predicting no change", "least_change_taken_as_resolved": "0.45 eV"}}}, "warnings": ["Nothing tests how far the two crystals would react in time, or whether this interface could be grown. Other faces, endings or oxygen contents can give very different values."], "caution": "Some of these results are doubtful; see the notes after them.", "substrate": {"formula": "MoP2", "space_group": "Cmc2_1", "lattice_lengths_A": [3.156, 11.183, 4.99], "face": "(010)", "cells_in_the_ending": 1, "outer_planes_before_relaxing": "P, MoP at 1.3 Å", "on_the_relaxed_bare_face": "each element's outermost atom lies at a depth of 0.0 Å for P and 1.3 Å for Mo", "bare_work_function_eV": 4.92}, "film": {"formula": "Zr2InN", "space_group": "P6_3/mmc", "lattice_lengths_A": [3.285, 3.285, 14.876], "face": "(10-10)", "cells_in_the_ending": 1, "outer_planes_before_relaxing": "In, Zr₂ at 0.9 Å, N₂ at 1.9 Å, Zr₂In at 2.8 Å", "on_the_relaxed_bare_face": "each element's outermost atom lies at a depth of 0.0 Å for In, 1.1 Å for Zr and 1.8 Å for N", "note": "The lattice lengths are the unstrained crystal's, and the bare levels the strained film's.", "bare_work_function_eV": 3.83}, "fit": "1 cell of Zr₂InN(10-10) on 3 of MoP₂(010), with [1-210] along [100], in 47.2 Å² and 94 atoms; the film is strained by +0.6% and −4.0% in the plane and +1.1% along its normal", "values": {"work_of_separation_J_per_m2": 1.62, "shortest_distance_across_A": 2.62, "contact_potential_eV": -1.1}, "standard_errors": {}, "definitions": {"work_of_separation_J_per_m2": "The energy to part the interface into two relaxed slabs, with the film still strained.", "shortest_distance_across_A": "The shortest distance between an atom of the substrate and one of the film.", "contact_potential_eV": "The film's work function less the substrate's, on the bare faces that join."}, "search": ["the learned potential PET-MAD, with D3's dispersion, relaxed 32 placings, and has a work of separation of 2.20 J/m² for this one", "MoP₂ ends, before relaxing and in one cell of its face, in P, MoP at 1.3 Å", "Zr₂InN ends, before relaxing and in one cell of its face, in In, Zr₂ at 0.9 Å, N₂ at 1.9 Å, Zr₂In at 2.8 Å"], "other_endings": [], "bonding": "shortest distance across 2.62 Å (In–P, the film's atom first); contacts within 1.17 times their covalent radii and 0.7 Å of both atoms' shortest: In–P 4.2 per nm² at 2.62 Å, Zr–P 16.9 per nm² at 2.76–3.17 Å, Zr–Mo 8.5 per nm² at 3.18–3.33 Å", "structure": {"cell_A": [[3.156, 0.0, 0.0], [0.0, 14.97, 0.0], [0.0, 0.0, 44.8]], "symbols": "P Mo P P Mo P P Mo P P Mo P P Mo P P Mo P P Mo P P Mo P P Mo P P Mo P P Mo P P Mo P P Mo P P Mo P P Mo P P Mo P P Mo P P Mo P In Zr Zr N N Zr Zr In Zr Zr In N N Zr Zr In Zr Zr In N N Zr Zr In Zr Zr In N N Zr Zr In Zr Zr In N N Zr Zr In", "substrate_atoms": 54, "positions_from_the_learned_potential_A": [[1.57, 3.59, 6.66], [3.15, 4.97, 8.01], [1.57, 1.91, 8.06], [1.57, 4.4, 9.75], [3.15, 2.49, 9.98], [1.57, 1.01, 11.18], [0.0, 3.48, 12.28], [1.58, 4.99, 13.47], [0.0, 1.9, 13.74], [3.16, 4.4, 15.29], [1.58, 2.49, 15.56], [0.0, 0.98, 16.76], [1.57, 3.5, 17.84], [0.0, 4.98, 19.07], [1.58, 1.91, 19.28], [1.58, 4.39, 20.95], [3.15, 2.51, 21.04], [1.58, 1.34, 22.48], [1.57, 8.58, 6.66], [3.15, 9.96, 8.01], [1.57, 6.9, 8.06], [1.57, 9.39, 9.75], [3.15, 7.48, 9.98], [1.57, 6.0, 11.18], [0.0, 8.47, 12.28], [1.58, 9.98, 13.47], [0.0, 6.89, 13.74], [3.16, 9.39, 15.29], [1.58, 7.48, 15.56], [0.0, 5.97, 16.76], [1.58, 8.48, 17.83], [0.0, 9.97, 19.04], [1.58, 6.85, 19.26], [1.58, 9.25, 20.86], [3.15, 7.41, 21.03], [1.58, 6.03, 22.42], [1.57, 13.57, 6.66], [3.15, 14.95, 8.01], [1.57, 11.89, 8.06], [1.57, 14.38, 9.75], [3.15, 12.47, 9.98], [1.57, 10.99, 11.18], [0.0, 13.46, 12.28], [1.58, 14.97, 13.47], [0.0, 11.88, 13.74], [3.16, 14.38, 15.29], [1.58, 12.48, 15.56], [0.0, 10.96, 16.76], [1.57, 13.51, 17.85], [0.0, 0.02, 19.1], [1.58, 11.88, 19.25], [1.58, 14.48, 20.98], [3.15, 12.53, 20.99], [1.58, 11.09, 22.11], [0.01, 3.55, 38.14], [1.58, 6.02, 36.93], [1.58, 1.08, 36.93], [0.0, 14.79, 36.15], [0.0, 7.27, 36.16], [1.57, 8.48, 35.16], [1.58, 13.59, 35.15], [1.57, 3.55, 35.23], [3.15, 6.0, 34.15], [3.16, 1.1, 34.15], [0.01, 11.03, 34.38], [1.58, 14.76, 33.25], [1.58, 7.32, 33.25], [3.15, 8.58, 32.29], [0.0, 13.49, 32.28], [3.15, 3.55, 32.3], [1.57, 6.03, 31.34], [1.58, 1.07, 31.34], [1.58, 11.04, 31.3], [0.0, 14.78, 30.38], [3.15, 7.29, 30.38], [1.57, 8.56, 29.42], [1.58, 13.51, 29.42], [1.58, 3.55, 29.47], [3.15, 6.0, 28.42], [3.15, 1.09, 28.43], [3.15, 11.04, 28.9], [1.58, 14.84, 27.44], [1.57, 7.22, 27.43], [3.15, 8.53, 26.58], [0.0, 13.53, 26.54], [3.16, 3.57, 26.28], [1.57, 6.09, 25.36], [1.58, 1.06, 25.43], [1.58, 11.02, 26.59], [3.16, 14.71, 24.68], [3.15, 7.49, 24.7], [1.58, 8.54, 23.53], [1.58, 13.7, 23.54], [3.15, 11.12, 24.22]], "relaxed_positions_A": [[1.57, 3.59, 6.66], [3.15, 4.97, 8.01], [1.57, 1.91, 8.06], [1.57, 4.4, 9.75], [3.15, 2.49, 9.98], [1.57, 1.01, 11.18], [0.0, 3.48, 12.28], [1.58, 4.99, 13.47], [0.0, 1.9, 13.74], [3.16, 4.4, 15.29], [1.58, 2.49, 15.56], [0.0, 0.98, 16.76], [1.58, 3.49, 17.84], [-0.0, 4.97, 19.08], [1.58, 1.93, 19.31], [1.58, 4.43, 20.94], [3.15, 2.51, 21.08], [1.58, 1.25, 22.46], [1.57, 8.58, 6.66], [3.15, 9.96, 8.01], [1.57, 6.9, 8.06], [1.57, 9.39, 9.75], [3.15, 7.48, 9.98], [1.57, 6.0, 11.18], [0.0, 8.47, 12.28], [1.58, 9.98, 13.47], [0.0, 6.89, 13.74], [3.16, 9.39, 15.29], [1.58, 7.48, 15.56], [0.0, 5.97, 16.76], [1.58, 8.47, 17.85], [-0.0, 9.96, 19.07], [1.58, 6.84, 19.27], [1.58, 9.23, 20.86], [3.15, 7.39, 21.08], [1.58, 6.01, 22.5], [1.57, 13.57, 6.66], [3.15, 14.95, 8.01], [1.57, 11.89, 8.06], [1.57, 14.38, 9.75], [3.15, 12.47, 9.98], [1.57, 10.99, 11.18], [0.0, 13.46, 12.28], [1.58, 14.97, 13.47], [0.0, 11.88, 13.74], [3.16, 14.38, 15.29], [1.58, 12.48, 15.56], [0.0, 10.96, 16.76], [1.58, 13.52, 17.86], [-0.0, 0.03, 19.12], [1.58, 11.9, 19.26], [1.58, 14.48, 21.01], [3.15, 12.54, 21.02], [1.58, 11.03, 22.05], [0.01, 3.64, 38.18], [1.58, 6.11, 36.97], [1.58, 1.17, 36.97], [0.0, 14.89, 36.19], [0.0, 7.37, 36.2], [1.57, 8.57, 35.2], [1.58, 13.69, 35.19], [1.57, 3.64, 35.27], [3.15, 6.1, 34.19], [3.16, 1.19, 34.19], [0.01, 11.13, 34.42], [1.58, 14.85, 33.29], [1.57, 7.41, 33.29], [3.15, 8.67, 32.33], [0.0, 13.59, 32.33], [3.15, 3.65, 32.34], [1.57, 6.12, 31.38], [1.58, 1.17, 31.38], [1.58, 11.13, 31.34], [0.0, 14.87, 30.42], [3.15, 7.39, 30.42], [1.57, 8.65, 29.46], [1.58, 13.61, 29.46], [1.58, 3.65, 29.51], [3.15, 6.1, 28.48], [3.16, 1.19, 28.5], [3.15, 11.13, 28.87], [1.58, 14.95, 27.53], [1.57, 7.31, 27.5], [3.15, 8.62, 26.62], [-0.0, 13.62, 26.64], [3.15, 3.64, 26.45], [1.57, 6.13, 25.46], [1.58, 1.15, 25.51], [1.58, 11.12, 26.5], [3.15, 14.84, 24.78], [3.15, 7.44, 24.76], [1.58, 8.54, 23.59], [1.58, 13.74, 23.7], [3.15, 11.14, 24.14]], "largest_force_eV_per_A": 0.065}, "notes_on_the_results": {"warnings": ["The joined cell has rearranged, moving an atom of In in Zr₂InN by 1.4 Å, and another search could end elsewhere."]}, "run_times": ["structure search with the learned potential PET-MAD and D3 (94 atoms): 133 s on 16 vCPUs (AMD EPYC).", "r²SCAN+rVV10 relaxation of a slab in our DFT code, 3 runs (40 to 94 atoms): 61 to 218 s each on 16 vCPUs (AMD EPYC).", "r²SCAN+rVV10 single point of a slab in our DFT code, 3 runs (40 to 94 atoms): 27 to 134 s each on 16 vCPUs (AMD EPYC)."]}